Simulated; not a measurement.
{"formula": "Ba2InSbSe5", "space_group": "Cmc2_1", "property": "surface energy and band edges", "of": {"face": "(0 1 0)", "termination": "Se, with Se at 0.91 Å beneath it as cut"}, "method": {"name": "r²SCAN+rVV10 on a slab, with HSE06 for the band edges that are marked so", "program": "dft", "known_error": "In our tests on ten faces, ionisation energies were on average 0.4 eV off in HSE06 and 0.8 in r²SCAN, and up to 1.1 and 1.7 too low (MgO), and seven faces' affinities 0.3 and 0.4 eV off on average, and up to 0.9 and 1.2; the surface energy is untested."}, "notes": ["The cut isn't flat, but goes round some atoms.", "The cut breaks 10.6 Ba–Se (3.25 to 3.45 Å) bonds per nm², for the two new faces together.", "The slab is bare and stoichiometric. A learned potential (PET-OMat) chose its cut and starting positions, from which r²SCAN+rVV10 relaxed it, with its middle held. A reconstruction may have been missed.", "The values leave out spin–orbit coupling.", "The remaining notes are on the crystal's structure and ground state.", "Without spin–orbit coupling, a narrow gap in r²SCAN+rVV10 of a compound of Sb, Te, Hg or Tl can be too wide as well as too narrow."], "values": {"surface_energy_J_per_m2": 0.58, "ionisation_energy_eV": 5.6, "electron_affinity_eV": 4.48, "ionisation_energy_hse06_eV": 5.77, "electron_affinity_hse06_eV": 4.3, "gap_at_face_eV": 1.12, "tensile_surface_stress_averaged_over_directions_N_per_m": 0.4, "outer_atoms_move_out_from_slab_middle_A": {"Se": -0.03}}, "structure": {"cell": {"a": 4.304, "b": 19.022, "c": 13.157}, "sites": [["Ba", "4a", 0, 0.1134, 0], ["Ba", "4a", 0, 0.1297, 0.3788], ["In", "4a", 0, 0.4393, 0.2418], ["Sb", "4a", 0, 0.218, 0.6658], ["Se", "4a", 0, 0.0439, 0.6306], ["Se", "4a", 0, 0.2836, 0.0252], ["Se", "4a", 0, 0.3104, 0.3213], ["Se", "4a", 0, 0.3545, 0.687], ["Se", "4a", 0, 0.4963, 0.9121]], "relaxed_in": "r²SCAN+rVV10", "starting_structure": "a measured one from the Crystallography Open Database", "slab": {"atoms": 54, "thickness_A": 28.5, "surface_cell": {"a": 4.3, "b": 13.16, "gamma": 90.0}}}, "ground_state": {"method": "r²SCAN+rVV10", "program": "dft", "energy_above_hull_meV_per_atom": 0, "magnetic_order": "none"}, "run_times": {"this_property": ["The learned potential PET-OMat, first guess at the structure, which DFT may not use (18 atoms): 8 s on 4 vCPUs (AMD EPYC).", "The learned potential PET-OMat, screening and relaxations of candidate slabs, 4 runs (at most 128 atoms): from 68 s (1 face) to 8.6 min (14 faces) on 16 vCPUs (AMD EPYC), summing to 14 min.", "r²SCAN+rVV10 relaxation in a fixed cell, 11 runs (cell with vacuum): from 36 s (36 atoms, 4 k-points, 6 steps) to 8.2 min (144 atoms, 4 k-points, 8 steps) on 16 vCPUs (AMD EPYC), summing to 28 min.", "r²SCAN+rVV10 single point, 23 runs: from 18 s (18 atoms, 84 k-points) to 4.8 min (144 atoms, 6 k-points, cell with vacuum) on 16 vCPUs (AMD EPYC), summing to 41 min.", "r²SCAN+rVV10 single point, 5 runs: from 34 s (18 atoms, 30 k-points) to 43 s (18 atoms, 48 k-points) on 4 vCPUs (AMD EPYC), summing to 3.1 min.", "r²SCAN+rVV10 single point with band energies, 4 runs (cell with vacuum): from 2.9 min (54 atoms, 10 k-points, bands at 21 k-points) to 12 min (144 atoms, 6 k-points, bands at 9 k-points) on 16 vCPUs (AMD EPYC), summing to 27 min.", "r²SCAN+rVV10 single point with band energies, 2 runs (18 atoms, bands at 1 k-point): 23 s (20 k-points) and 34 s (40 k-points) on 4 vCPUs (AMD EPYC).", "HSE06 single point with band energies (18 atoms, 40 k-points, bands at 2 k-points): 65 s on 32 vCPUs (AMD EPYC).", "HSE06 single point, 2 runs (cell with vacuum): 57 s (36 atoms, 3 k-points) and 2.6 min (90 atoms, 1 k-point) on 16 vCPUs (AMD EPYC).", "Together these used 31 vCPU-hours.", "These runs were for 8 cuts of its faces together."]}}